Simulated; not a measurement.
{"formula": "Yb2Sn2O7", "space_group": "Fd-3m", "property": "infrared spectrum", "method": {"name": "r²SCAN, from the harmonic vibrations at Γ and the Born charges, with those charges from Berry phases, and with the electronic permittivity in HSE06", "program": "dft", "known_error": "In our tests of r²SCAN on 200 measured infrared and Raman lines of 41 crystals, half of the frequencies were within 1.6% and nine in ten within 7%, soft ones worst, but no intensity was compared with a measurement; none of those tests was on a magnet."}, "notes": ["In our tests HSE06's electronic permittivity was 5% below the measured one in MnO, and 7 to 25% below PBEsol+U's in four oxides.", "By symmetry, the optical modes are A1g + Eg + 4T2g, seen in Raman spectra alone; 7T1u, seen in infrared spectra alone; and 3A2u + 3Eu + 2T1g + 4T2u, seen in neither.", "Only a few kinds of bond are examined in naming a mode's motion, so it may also stretch others.", "The lines are at their harmonic, transverse frequencies. Stability away from Γ wasn't calculated. Intensities are areas, averaged over directions and for a mole of the formula as it's written. A relative one has the largest as 100, and is null where symmetry forbids the line. Only the main shares of the kinetic energy are given.", "The values leave out spin–orbit coupling.", "The remaining notes are on the crystal's structure and ground state.", "r²SCAN binds trivalent Yb too weakly, by about 0.6 eV for each Yb atom beyond its usual error, and divalent YbCl₂ by 0.4, in our tests against measurement. It also puts Yb's filled 4f levels too high, which narrows the gap of a compound of divalent Yb or closes it.", "Beside the open 4f shell of trivalent Ce, Eu or Yb, the gap in r²SCAN usually opens at the 4f levels, and was 4 to 8 times too narrow in our tests on five oxides.", "With spin–orbit coupling a gap in r²SCAN is usually too narrow, so it needn't be nearer the real one than the gap without.", "r²SCAN can choose the wrong magnetic order, or give one to a crystal that really has none."], "caution": "The crystal's structure or ground state is in some doubt; see the notes after the results.", "values": {"infrared_active_lines": 7, "strongest_line_cm-1": 350, "its_intensity_km_per_mol": 3819, "total_intensity_km_per_mol": 7650, "highest_polar_longitudinal_frequency_cm-1": 705, "lines": [{"frequency_cm-1": 70, "symmetry": "T2u", "relative_intensity": null, "raman_active": false, "kinetic_energy": "Yb 99%"}, {"frequency_cm-1": 98, "symmetry": "Eu", "relative_intensity": null, "raman_active": false, "kinetic_energy": "Yb 81%, Sn 16%"}, {"frequency_cm-1": 104, "symmetry": "T1u", "relative_intensity": 7, "raman_active": false, "kinetic_energy": "Sn 46%, Yb 43%"}, {"frequency_cm-1": 126, "symmetry": "T1u", "relative_intensity": 2, "raman_active": false, "kinetic_energy": "Yb 93%"}, {"frequency_cm-1": 165, "symmetry": "T2u", "relative_intensity": null, "raman_active": false, "kinetic_energy": "Sn 90%"}, {"frequency_cm-1": 166, "symmetry": "Eu", "relative_intensity": null, "raman_active": false, "kinetic_energy": "Sn 42%, O 41%, Yb 17%"}, {"frequency_cm-1": 208, "symmetry": "T1u", "relative_intensity": 33, "raman_active": false, "kinetic_energy": "Sn 65%, O 30%"}, {"frequency_cm-1": 214, "symmetry": "A2u", "relative_intensity": null, "raman_active": false, "kinetic_energy": "Yb 97%"}, {"frequency_cm-1": 237, "symmetry": "T1g", "relative_intensity": null, "raman_active": false, "kinetic_energy": "O 100%"}, {"frequency_cm-1": 275, "symmetry": "A2u", "relative_intensity": null, "raman_active": false, "kinetic_energy": "Sn 98%"}, {"frequency_cm-1": 295, "symmetry": "T1u", "relative_intensity": 3, "raman_active": false, "kinetic_energy": "O 89%"}, {"frequency_cm-1": 305, "symmetry": "T2g", "relative_intensity": null, "raman_active": true, "kinetic_energy": "O 100%"}, {"frequency_cm-1": 319, "symmetry": "T2u", "relative_intensity": null, "raman_active": false, "kinetic_energy": "O 96%"}, {"frequency_cm-1": 344, "symmetry": "Eg", "relative_intensity": null, "raman_active": true, "kinetic_energy": "O 100%"}, {"frequency_cm-1": 350, "symmetry": "T1u", "relative_intensity": 100, "raman_active": false, "kinetic_energy": "O 75%, Sn 21%"}, {"frequency_cm-1": 395, "symmetry": "T2g", "relative_intensity": null, "raman_active": true, "kinetic_energy": "O 100%"}, {"frequency_cm-1": 412, "symmetry": "Eu", "relative_intensity": null, "raman_active": false, "kinetic_energy": "O 56%, Sn 42%", "motion": "stretches Sn–O"}, {"frequency_cm-1": 435, "symmetry": "T1u", "relative_intensity": 17, "raman_active": false, "kinetic_energy": "O 81%, Sn 18%"}, {"frequency_cm-1": 455, "symmetry": "A2u", "relative_intensity": null, "raman_active": false, "kinetic_energy": "O 99%"}, {"frequency_cm-1": 488, "symmetry": "A1g", "relative_intensity": null, "raman_active": true, "kinetic_energy": "O 100%"}, {"frequency_cm-1": 515, "symmetry": "T2g", "relative_intensity": null, "raman_active": true, "kinetic_energy": "O 100%"}, {"frequency_cm-1": 574, "symmetry": "T1g", "relative_intensity": null, "raman_active": false, "kinetic_energy": "O 100%", "motion": "stretches Sn–O"}, {"frequency_cm-1": 635, "symmetry": "T1u", "relative_intensity": 38, "raman_active": false, "kinetic_energy": "O 95%", "motion": "stretches Sn–O"}, {"frequency_cm-1": 725, "symmetry": "T2u", "relative_intensity": null, "raman_active": false, "kinetic_energy": "O 95%", "motion": "stretches Sn–O"}, {"frequency_cm-1": 757, "symmetry": "T2g", "relative_intensity": null, "raman_active": true, "kinetic_energy": "O 100%", "motion": "stretches Sn–O"}]}, "structure": {"origin_choice": 2, "cell": {"a": 10.319}, "sites": [["Yb", "16c", 0, 0, 0], ["Sn", "16d", 0.5, 0.5, 0.5], ["O", "8a", 0.125, 0.125, 0.125], ["O", "48f", 0.4104, 0.125, 0.125]], "relaxed_in": "r²SCAN", "starting_structure": "a calculated one from the Materials Project"}, "ground_state": {"method": "r²SCAN", "program": "dft", "energy_above_hull_meV_per_atom": 0, "magnetic_order": "ferromagnetic", "kind_of_order_is_decided_in_this_method": false}, "notes_on_the_results": {"notes": ["The Born charges, as means over directions and each element's atoms, are 3.63 for Yb, 4.13 for Sn and −2.22 for O. A flat surface's strongest phonon polariton, at which the permittivity is −1, lies at 684 cm⁻¹, and most of its motion is that of lines of higher frequency than the one at 350 cm⁻¹.", "The remaining notes are on the crystal's structure and ground state.", "The magnetic order is undecided, since the lowest states are too close to rank with confidence.", "The gap depends on the order: in r²SCAN and on the same k-points, another state, with opposed spins and no net moment, has a gap that is 0.10 eV wider."]}, "run_times": {"this_property": ["r²SCAN finite-difference Γ-point phonons with their ground state (22 atoms, 5×5×5 k-mesh, spin-polarised): 4.5 min on 16 vCPUs (AMD EPYC).", "r²SCAN single point with Berry-phase polarisation (22 atoms, 5×5×5 k-mesh, spin-polarised): 2.6 min on 4 vCPUs (Intel Xeon).", "r²SCAN single point with Berry-phase polarisation, 6 runs (22 atoms, 5×5×5 k-mesh, spin-polarised): 1.9 to 5.3 min each on 16 vCPUs, summing to 18 min.", "HSE06 single point (22 atoms, 3×3×3 k-mesh, spin-polarised): 92 s on 16 vCPUs (AMD EPYC).", "HSE06 DFPT permittivity and Born charges with their ground state (22 atoms, 3×3×3 k-mesh, spin-polarised): 7.4 min on 32 vCPUs (AMD EPYC).", "Together these used 11 vCPU-hours."]}}